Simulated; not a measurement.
{"formula": "Ag3TaS4", "space_group": "P-43m", "property": "point defect", "of": {"defect": "Ag on Ta's site"}, "method": {"name": "r²SCAN+rVV10 supercell at one k-point, searched from several starting structures in PBEsol, corrected for its size, and set against HSE06's band edges", "program": "VASP 6.6.1, with our DFT code for the band edges and the permittivity, and pydefect 0.10.1 for the correction"}, "notes": ["Charges from +2 to −4 were calculated, in a supercell of 48 atoms whose images lie 10.4 Å apart. There, at one mean-value k-point, away from Γ, VASP relaxed 27 defect structures with PBEsol, and then, with r²SCAN+rVV10, the best at each charge that the defect held. A relaxation stops, often at its first step in the second functional, once it is predicted to gain under 4 meV more in the first or 8 meV in the second, and that gain is counted. One that runs out of steps may have up to 50 meV left. The size correction (after Kumagai and Oba) uses a static permittivity of 4.9.", "Where Ag has a partly filled d or f shell, its levels are less sure, since r²SCAN misplaces such a shell.", "The remaining notes are on the crystal's structure and ground state.", "r²SCAN+rVV10 puts Cu's and Ag's filled d levels too high, so such a compound's gap is typically 0.6 to 1.1 eV too narrow, and can close."], "caution": "Some of these results are doubtful; see the notes after them.", "structure": {"cell": {"a": 6.015}, "sites": [["Ag", "3c", 0, 0.5, 0.5], ["Ta", "1b", 0.5, 0.5, 0.5], ["S", "4e", 0.2762, 0.2762, 0.2762]], "relaxed_in": "r²SCAN+rVV10", "starting_structure": "a calculated one, made by putting other elements into a structure from the Materials Project or the Crystallography Open Database and relaxing it with the learned potential PET-OMat"}, "values": {"host_band_gap_eV": 2.78, "stable_charges": [1, 0, -1, -2, -3], "further_charges_may_be_stable": true, "transition_levels": [{"charges": "+1/0", "above_valence_band_eV": 0.2, "below_conduction_band_eV": 2.58}, {"charges": "0/-1", "above_valence_band_eV": 0.82, "below_conduction_band_eV": 1.95}, {"charges": "-1/-2", "above_valence_band_eV": 1.95, "below_conduction_band_eV": 0.82}, {"charges": "-2/-3", "above_valence_band_eV": 2.31, "below_conduction_band_eV": 0.46}], "formation_energy_with_fermi_level_at_valence_band_top_eV": {"+1": 3.02, "0": 3.21, "-1": 4.04, "-2": 5.99, "-3": 8.31, "-4": 11.75}, "formation_energy_with_fermi_level_in_mid_gap_eV": 2.65, "growth_for_these_energies": {"favours_the_defect": "most", "chemical_potentials_from_elements_at_0_K_eV": {"Ag": -0.12, "Ta": -3.72}, "in_equilibrium_with": ["the phases into which the crystal would decompose, in its place", "solid Ag₂S from the Materials Project", "solid AgTaS₃ from the Materials Project", "solid AgS₂ (structure by analogy)"]}, "opposite_growth": {"chemical_potentials_from_elements_at_0_K_eV": {"Ag": 0.0, "Ta": -3.11}, "in_equilibrium_with": ["the phases into which the crystal would decompose, in its place", "elemental Ag", "solid Ag₂S from the Materials Project", "solid AgTaS₃ from the Materials Project"], "adds_to_formation_energy_eV": 0.49}, "unpaired_electrons": {"+1": 3, "0": 2, "-1": 3, "-2": 2, "-3": 1}}, "ground_state": {"method": "r²SCAN+rVV10", "program": "our DFT code", "energy_above_hull_meV_per_atom": 34, "magnetic_order": "none"}, "notes_on_the_results": {"notes": ["Aligned by the mean electrostatic potential, HSE06's valence-band top lies 0.41 eV below r²SCAN+rVV10's, and its conduction-band bottom 0.36 eV above r²SCAN+rVV10's, whose gap is 2.01 eV with the supercell's settings. These values leave out spin–orbit coupling, which narrows the ground state's gap by 0.05 eV. Unless it is said below, a deep level stays put while those edges move, so its depth changes by that edge's shift.", "At a charge of −3, with one unpaired electron and 66% of the atoms' spin on three S and one Ag, it has 3 S at 2.50 to 2.59 Å and 6 Ag at 2.61 to 2.89 Å, where Ta had 4 S at 2.33 Å and 3 Ag at 3.01 Å (of which 1 S is now 4.04 Å away), and lies 0.9 Å off the site, and 3 Ag atoms have moved 0.7 to 0.9 Å towards the defect's site. At a charge of −2, with two unpaired electrons and 74% of the atoms' spin on four S and one Ag, it has 4 S at 2.58 to 2.61 Å and 6 Ag at 2.76 to 3.00 Å, where Ta had 4 S at 2.33 Å and 5 Ag at 3.01 Å. At a charge of −1, with three unpaired electrons and 72% of the atoms' spin on four S and one Ag, it has 4 S at 2.52 to 2.55 Å and 6 Ag at 2.87 to 2.97 Å, where Ta had 4 S at 2.33 Å and 6 Ag at 3.01 Å. At a charge of 0, with two unpaired electrons and 49% of the atoms' spin on three S, it has 3 S at 2.39 to 2.81 Å and 2 Ag at 2.74 to 2.79 Å, where Ta had 4 S at 2.33 Å (of which 1 S is now 3.06 Å away), and lies 1.1 Å off the site, and 2 Ag atoms have moved 1.1 to 1.4 Å off their sites, and two S have formed a bond of 2.08 Å. At a charge of +1, with three unpaired electrons and 50% of the atoms' spin on four S, it has 3 S at 2.40 to 2.55 Å and 3 Ag at 2.76 to 2.87 Å, where Ta had 4 S at 2.33 Å and 2 Ag at 3.01 Å (of which 1 S is now 2.92 Å away), and lies 0.7 Å off the site, and 3 S atoms have moved 0.9 to 1.2 Å off their sites, and two S have formed a bond of 2.06 Å.", "At a charge of +2 it or the atoms near it can rearrange, but the best such structure that was found misses being stable by 0.03 eV where it comes nearest: it has 3 S at 2.37 to 2.62 Å and 2 Ag at 2.74 to 2.78 Å, where Ta had 4 S at 2.33 Å (of which 1 S is now 2.90 Å away), and lies 1.1 Å off the site, and 2 Ag atoms have moved 1.1 to 1.4 Å off their sites, and two S have formed a bond of 2.04 Å.", "These energies put the crystal 34 meV per atom above its competing phases of other formulas, so it is taken as level with them, which narrows the chemical potentials' range or fixes them.", "At a charge of 0 the defect can capture an electron from the conduction-band bottom, which frees 1.95 eV. Its luminescence isn't settled, since with the atoms held the charge of −1 didn't stay on the defect, so these numbers are only for information. The atoms then move, by 29.7 amu^½ Å in mass-weighted distance, and give 2.03 eV to phonons, which is more than that, so it gives off no light. By the forces that set off that motion, the phonons' mean energy is 4 meV, and so the Huang–Rhys factor is 577. The two states' parabolas cross 0.00 eV up, which is the classical barrier to capture without light. Any error in HSE06's gap passes into these energies.", "The closed shell at a charge of −4 didn't come out stable, but may be, since in r²SCAN the size correction and the valence-band top's move to HSE06's come to over two thirds of its level's height.", "These numbers aren't settled, and are only for information. With the Fermi level at the valence-band top, the formation energy came out at 3.05 eV at a charge of +2.", "With the Fermi level less than 0.01 eV below the conduction-band bottom its energy is below zero, so it would form until it had pushed the Fermi level back.", "The size correction reaches 4.8 eV, so the energy at a charge of −3 and −4 is less sure. The level (+1/0) lies inside r²SCAN's own valence band, and would leave the gap if it moved with that edge to HSE06's. Each charge's spin was chosen at a k-point that splits degenerate levels, and in PBEsol unless another came close there, so a higher one may be the true one. Only the nearest neighbours are listed, so longer bonds may be left out. HSE06 often makes so wide a gap too narrow, by a few tenths of an eV or, in the widest, by over 2 eV, so levels may lie further from one edge or both than is given, and one just inside the true gap may be missed. The edges' error also passes into the formation energies of charged states, and of those with a shallow or localised carrier."], "on_the_method": {"known_error": "This sort of defect wasn't checked systematically, but donors' levels deeper than 0.1 eV were 0.4 eV from measured ones on average, and anion vacancies' 0.6 eV; formation energies were 0.5 eV off for Schottky and Frenkel pairs, nearly all in halides, and a like calculation of neutral oxygen vacancies was 0.8 eV off."}}, "run_times": {"this_property": ["Our DFT code, r²SCAN single point, 2 runs (8 atoms): 7 s (54 k-points) and 8 s (256 k-points) on 4 vCPUs (AMD EPYC).", "Our DFT code, r²SCAN single point with band energies, 3 runs (8 atoms, 54 k-points): from 7 s (bands at 6 k-points) to 11 s (bands at 4 k-points) on 4 vCPUs, summing to 26 s.", "Our DFT code, HSE06 single point with band energies (8 atoms, 54 k-points, bands at 2 k-points): 42 s on 16 vCPUs (AMD EPYC).", "Our DFT code, r²SCAN single point with band energies (8 atoms, 5×5×5 k-mesh, bands at 4 k-points): 6 s on 4 vCPUs (AMD EPYC).", "Our DFT code, r²SCAN DFPT Γ-point phonons, permittivity and Born charges with their ground state (8 atoms, 5×5×5 k-mesh, further k-points of its own for the field's response): 24 s on 16 vCPUs (AMD EPYC).", "pydefect, finite-size charge corrections, 31 runs: 2 to 4 s each on 4 vCPUs, summing to 78 s.", "Its runs, timed or not, include those on the perfect crystal, and any on an element, but not those behind its hull of competing phases."]}}